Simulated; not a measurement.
{"series": "the reactions of one O vacancy (at O268, a vacancy of O) in a stack of nitrided SiO₂ on the polar faces of 4H-SiC, by the reagent", "what_changes": "the reagent", "about": "These values are gathered from the members' own records, and the series may have further members that aren't given here. A pair of members is compared in the methods that have both. The methods disagree on it if two put it in opposite orders, each by more than any stated margin, and it's otherwise too close to tell if one is within that margin. Signs are counted likewise. A percentage is null where the mean size is within the margin. Agreement between methods doesn't show that they're right.", "quantities": [{"quantity": "the barrier from the start, in eV", "methods_and_checks": [{"for": ["H that leaves"], "about": "Plane-wave PAW DFT, with waves that fade out about a cutoff of 510 eV and end at 561, the one k-point (¼, ¼, ¼) and 0.01 eV of Gaussian smearing. A learned potential proposed each route, and r²SCAN and HSE06 each relaxed its ends and its elastic band, unless a member's note says otherwise. The other hybrids are single points on HSE06's path, and the other functionals on r²SCAN's. Each member has its own lowest route, so the partner atoms can differ, as well as what the series changes. A route has a start and an end. Each is this route's own local minimum, with the reactants or the products side by side, and their lowest form can lie well under it. Against 10 measured activation energies of H₂'s reaction with dangling bonds and of the H's loss, with zero-point terms, HSE06 was 0.35 eV off on average (16% of their size). That missed our marks, but beat predicting no change between like cases. The others' mean misses were: HISS 0.36 eV (17%), r²SCAN 0.39 eV (18%). At the Si and Ge of a channel, its barriers counted from H₂ in the gas were on average 0.33 eV too low (21%), and its energies to free an H atom 0.48 eV too high (18%). Some of the measured barriers count from H₂ dissolved in the oxide, which could move that first error by 0.1 eV (6%) either way. Those are all in Si, SiGe, SiC or SiO₂, and no other material's, passivant's or step's energy was checked."}, {"for": ["HCl", "HF", "H₂", "H₂O", "NH₃"], "about": "Plane-wave PAW DFT, with waves that fade out about a cutoff of 510 eV and end at 561, the one k-point (¼, ¼, ¼) and 0.01 eV of Gaussian smearing. A learned potential proposed each route, and r²SCAN and HSE06 each relaxed its ends and its elastic band, unless a member's note says otherwise. The other hybrids are single points on HSE06's path, and the other functionals on r²SCAN's. Each member has its own lowest route, so the partner atoms can differ, as well as what the series changes. A route has a start and an end. Each is this route's own local minimum, with the reactants or the products side by side, and their lowest form can lie well under it. A site alone was relaxed once from the clean stack's structure, with no search for lower forms. Against 10 measured activation energies of H₂'s reaction with dangling bonds and of the H's loss, with zero-point terms, HSE06 was 0.35 eV off on average (16% of their size). That missed our marks, but beat predicting no change between like cases. The others' mean misses were: HISS 0.36 eV (17%), r²SCAN 0.39 eV (18%). At the Si and Ge of a channel, its barriers counted from H₂ in the gas were on average 0.33 eV too low (21%), and its energies to free an H atom 0.48 eV too high (18%). Some of the measured barriers count from H₂ dissolved in the oxide, which could move that first error by 0.1 eV (6%) either way. Those are all in Si, SiGe, SiC or SiO₂, and no other material's, passivant's or step's energy was checked."}], "members": [{"member": "H that leaves", "note": "The step is Si–H–Si → Si–Si + H on a nearby anion, in a cell of charge +1.", "HSE06": 1.79, "HISS": 2.05, "r²SCAN": 1.8}, {"member": "HCl", "note": "The step is Si–Si + HCl → Si–Cl + H–Si. In HSE06 and r²SCAN an atom over 5 Å away moves by over 0.4 Å between the ends, so the energies may include a change in the stack itself.", "HSE06": 0.86, "HISS": 0.93, "r²SCAN": 0.73, "r²SCAN+rVV10": 0.72, "RPBE": 0.88}, {"member": "HF", "note": "The step is Si–Si + HF → Si–F + H–Si. In HSE06 and r²SCAN an atom over 5 Å away moves by over 0.4 Å between the ends, so the energies may include a change in the stack itself.", "HSE06": 1.12, "HISS": 1.18, "r²SCAN": 0.99, "r²SCAN+rVV10": 0.99, "RPBE": 1.13}, {"member": "H₂", "note": "The step is Si–Si + H₂ → Si–H + H–Si. In HSE06 and r²SCAN an atom over 5 Å away moves by over 0.4 Å between the ends, so the energies may include a change in the stack itself.", "HSE06": 1.9, "HISS": 1.98, "r²SCAN": 1.84, "r²SCAN+rVV10": 1.83, "RPBE": 2.03}, {"member": "H₂O", "note": "The step is Si–Si + H₂O → Si–OH + H–Si. In HSE06 and r²SCAN an atom over 5 Å away moves by over 0.4 Å between the ends, so the energies may include a change in the stack itself. In r²SCAN the program warned that an end may lie above its minimum, which would make the barrier from it too low.", "HSE06": 1.01, "HISS": 1.07, "r²SCAN": 0.97, "r²SCAN+rVV10": 0.95, "RPBE": 1.14}, {"member": "NH₃", "note": "The step is Si–Si + NH₃ → Si–NH₂ + H–Si. In HSE06 and r²SCAN the program warned that an end may lie above its minimum, which would make the barrier from it too low. In HSE06 and r²SCAN an atom over 5 Å away moves by over 0.4 Å between the ends, so the energies may include a change in the stack itself. In HSE06 the path passes a well of at least 0.28 eV, so it is more than one step, and only one of its tops was climbed. In HSE06 the path dips at least 0.28 eV under its start on that side of the top, so the barrier from that dip is higher. In r²SCAN the path dips at least 0.14 eV under its start on that side of the top, so the barrier from that dip is higher.", "HSE06": 0.63, "HISS": 0.65, "r²SCAN": 0.65, "r²SCAN+rVV10": 0.63, "RPBE": 0.82}], "agreement": {"margin": 0.05, "all methods": {"on_each_member's_sign": {"agree": 6, "disagree": 0}, "on_each_pair's_order": {"agree": 13, "disagree": 1, "too_close_to_tell": 1}}, "HISS against HSE06": {"on_each_member's_sign": {"agree": 6, "disagree": 0}, "on_each_pair's_order": {"agree": 14, "disagree": 1}, "mean_difference": 0.0917, "mean_absolute_difference_as_percent_of_the_mean_size": 7.5, "mean_absolute_difference_in_changes_between_members_as_percent_of_their_mean_size": 13.7}, "r²SCAN against HSE06": {"on_each_member's_sign": {"agree": 6, "disagree": 0}, "on_each_pair's_order": {"agree": 13, "disagree": 0, "too_close_to_tell": 2}, "mean_difference": -0.055, "mean_absolute_difference_as_percent_of_the_mean_size": 5.3, "mean_absolute_difference_in_changes_between_members_as_percent_of_their_mean_size": 12.9}, "r²SCAN+rVV10 against HSE06": {"on_each_member's_sign": {"agree": 5, "disagree": 0}, "on_each_pair's_order": {"agree": 9, "disagree": 0, "too_close_to_tell": 1}, "mean_difference": -0.08, "mean_absolute_difference_as_percent_of_the_mean_size": 7.2, "mean_absolute_difference_in_changes_between_members_as_percent_of_their_mean_size": 12.5}, "RPBE against HSE06": {"on_each_member's_sign": {"agree": 5, "disagree": 0}, "on_each_pair's_order": {"agree": 9, "disagree": 0, "too_close_to_tell": 1}, "mean_difference": 0.096, "mean_absolute_difference_as_percent_of_the_mean_size": 8.7, "mean_absolute_difference_in_changes_between_members_as_percent_of_their_mean_size": 16.8}}}, {"quantity": "the reverse barrier, in eV", "methods_and_checks": [{"for": ["H that leaves"], "about": "Plane-wave PAW DFT, with waves that fade out about a cutoff of 510 eV and end at 561, the one k-point (¼, ¼, ¼) and 0.01 eV of Gaussian smearing. A learned potential proposed each route, and r²SCAN and HSE06 each relaxed its ends and its elastic band, unless a member's note says otherwise. The other hybrids are single points on HSE06's path, and the other functionals on r²SCAN's. Each member has its own lowest route, so the partner atoms can differ, as well as what the series changes. A route has a start and an end. Each is this route's own local minimum, with the reactants or the products side by side, and their lowest form can lie well under it. Against 10 measured activation energies of H₂'s reaction with dangling bonds and of the H's loss, with zero-point terms, HSE06 was 0.35 eV off on average (16% of their size). That missed our marks, but beat predicting no change between like cases. The others' mean misses were: HISS 0.36 eV (17%), r²SCAN 0.39 eV (18%). At the Si and Ge of a channel, its barriers counted from H₂ in the gas were on average 0.33 eV too low (21%), and its energies to free an H atom 0.48 eV too high (18%). Some of the measured barriers count from H₂ dissolved in the oxide, which could move that first error by 0.1 eV (6%) either way. Those are all in Si, SiGe, SiC or SiO₂, and no other material's, passivant's or step's energy was checked."}, {"for": ["HCl", "HF", "H₂", "H₂O", "NH₃"], "about": "Plane-wave PAW DFT, with waves that fade out about a cutoff of 510 eV and end at 561, the one k-point (¼, ¼, ¼) and 0.01 eV of Gaussian smearing. A learned potential proposed each route, and r²SCAN and HSE06 each relaxed its ends and its elastic band, unless a member's note says otherwise. The other hybrids are single points on HSE06's path, and the other functionals on r²SCAN's. Each member has its own lowest route, so the partner atoms can differ, as well as what the series changes. A route has a start and an end. Each is this route's own local minimum, with the reactants or the products side by side, and their lowest form can lie well under it. A site alone was relaxed once from the clean stack's structure, with no search for lower forms. Against 10 measured activation energies of H₂'s reaction with dangling bonds and of the H's loss, with zero-point terms, HSE06 was 0.35 eV off on average (16% of their size). That missed our marks, but beat predicting no change between like cases. The others' mean misses were: HISS 0.36 eV (17%), r²SCAN 0.39 eV (18%). At the Si and Ge of a channel, its barriers counted from H₂ in the gas were on average 0.33 eV too low (21%), and its energies to free an H atom 0.48 eV too high (18%). Some of the measured barriers count from H₂ dissolved in the oxide, which could move that first error by 0.1 eV (6%) either way. Those are all in Si, SiGe, SiC or SiO₂, and no other material's, passivant's or step's energy was checked."}], "members": [{"member": "H that leaves", "note": "The step is Si–H–Si → Si–Si + H on a nearby anion, in a cell of charge +1.", "HSE06": 1.28, "HISS": 1.42, "r²SCAN": 1.17}, {"member": "HCl", "note": "The step is Si–Si + HCl → Si–Cl + H–Si. In HSE06 and r²SCAN an atom over 5 Å away moves by over 0.4 Å between the ends, so the energies may include a change in the stack itself.", "HSE06": 1.85, "HISS": 2.1, "r²SCAN": 1.79, "r²SCAN+rVV10": 1.77, "RPBE": 1.6}, {"member": "HF", "note": "The step is Si–Si + HF → Si–F + H–Si. In HSE06 and r²SCAN an atom over 5 Å away moves by over 0.4 Å between the ends, so the energies may include a change in the stack itself.", "HSE06": 2.41, "HISS": 2.7, "r²SCAN": 2.45, "r²SCAN+rVV10": 2.44, "RPBE": 2.03}, {"member": "H₂", "note": "The step is Si–Si + H₂ → Si–H + H–Si. In HSE06 and r²SCAN an atom over 5 Å away moves by over 0.4 Å between the ends, so the energies may include a change in the stack itself.", "HSE06": 2.19, "HISS": 2.45, "r²SCAN": 2.18, "r²SCAN+rVV10": 2.17, "RPBE": 1.94}, {"member": "H₂O", "note": "The step is Si–Si + H₂O → Si–OH + H–Si. In HSE06 and r²SCAN an atom over 5 Å away moves by over 0.4 Å between the ends, so the energies may include a change in the stack itself. In r²SCAN the program warned that an end may lie above its minimum, which would make the barrier from it too low.", "HSE06": 1.84, "HISS": 2.08, "r²SCAN": 1.94, "r²SCAN+rVV10": 1.91, "RPBE": 1.65}, {"member": "NH₃", "note": "The step is Si–Si + NH₃ → Si–NH₂ + H–Si. In HSE06 and r²SCAN the program warned that an end may lie above its minimum, which would make the barrier from it too low. In HSE06 and r²SCAN an atom over 5 Å away moves by over 0.4 Å between the ends, so the energies may include a change in the stack itself. In HSE06 the path passes a well of at least 0.28 eV, so it is more than one step, and only one of its tops was climbed. In HSE06 the path dips at least 0.28 eV under its start on that side of the top, so the barrier from that dip is higher. In r²SCAN the path dips at least 0.14 eV under its start on that side of the top, so the barrier from that dip is higher.", "HSE06": 1.26, "HISS": 1.48, "r²SCAN": 1.36, "r²SCAN+rVV10": 1.34, "RPBE": 1.1}], "agreement": {"margin": 0.05, "all methods": {"on_each_member's_sign": {"agree": 6, "disagree": 0}, "on_each_pair's_order": {"agree": 13, "disagree": 0, "too_close_to_tell": 2}}, "HISS against HSE06": {"on_each_member's_sign": {"agree": 6, "disagree": 0}, "on_each_pair's_order": {"agree": 13, "disagree": 0, "too_close_to_tell": 2}, "mean_difference": 0.233, "mean_absolute_difference_as_percent_of_the_mean_size": 12.9, "mean_absolute_difference_in_changes_between_members_as_percent_of_their_mean_size": 10.4}, "r²SCAN against HSE06": {"on_each_member's_sign": {"agree": 6, "disagree": 0}, "on_each_pair's_order": {"agree": 13, "disagree": 0, "too_close_to_tell": 2}, "mean_difference": 0.01, "mean_absolute_difference_as_percent_of_the_mean_size": 3.9, "mean_absolute_difference_in_changes_between_members_as_percent_of_their_mean_size": 18.6}, "r²SCAN+rVV10 against HSE06": {"on_each_member's_sign": {"agree": 5, "disagree": 0}, "on_each_pair's_order": {"agree": 9, "disagree": 0, "too_close_to_tell": 1}, "mean_difference": 0.016, "mean_absolute_difference_as_percent_of_the_mean_size": 2.9, "mean_absolute_difference_in_changes_between_members_as_percent_of_their_mean_size": 15.5}, "RPBE against HSE06": {"on_each_member's_sign": {"agree": 5, "disagree": 0}, "on_each_pair's_order": {"agree": 9, "disagree": 0, "too_close_to_tell": 1}, "mean_difference": -0.246, "mean_absolute_difference_as_percent_of_the_mean_size": 12.9, "mean_absolute_difference_in_changes_between_members_as_percent_of_their_mean_size": 18.9}}}, {"quantity": "the reaction energy, in eV", "methods_and_checks": [{"for": ["H that leaves"], "about": "Plane-wave PAW DFT, with waves that fade out about a cutoff of 510 eV and end at 561, the one k-point (¼, ¼, ¼) and 0.01 eV of Gaussian smearing. A learned potential proposed each route, and r²SCAN and HSE06 each relaxed its ends and its elastic band, unless a member's note says otherwise. The other hybrids are single points on HSE06's path, and the other functionals on r²SCAN's. Each member has its own lowest route, so the partner atoms can differ, as well as what the series changes. A route has a start and an end. Each is this route's own local minimum, with the reactants or the products side by side, and their lowest form can lie well under it. Against 10 measured activation energies of H₂'s reaction with dangling bonds and of the H's loss, with zero-point terms, HSE06 was 0.35 eV off on average (16% of their size). That missed our marks, but beat predicting no change between like cases. The others' mean misses were: HISS 0.36 eV (17%), r²SCAN 0.39 eV (18%). At the Si and Ge of a channel, its barriers counted from H₂ in the gas were on average 0.33 eV too low (21%), and its energies to free an H atom 0.48 eV too high (18%). Some of the measured barriers count from H₂ dissolved in the oxide, which could move that first error by 0.1 eV (6%) either way. Those are all in Si, SiGe, SiC or SiO₂, and no other material's, passivant's or step's energy was checked."}, {"for": ["HCl", "HF", "H₂", "H₂O", "NH₃"], "about": "Plane-wave PAW DFT, with waves that fade out about a cutoff of 510 eV and end at 561, the one k-point (¼, ¼, ¼) and 0.01 eV of Gaussian smearing. A learned potential proposed each route, and r²SCAN and HSE06 each relaxed its ends and its elastic band, unless a member's note says otherwise. The other hybrids are single points on HSE06's path, and the other functionals on r²SCAN's. Each member has its own lowest route, so the partner atoms can differ, as well as what the series changes. A route has a start and an end. Each is this route's own local minimum, with the reactants or the products side by side, and their lowest form can lie well under it. A site alone was relaxed once from the clean stack's structure, with no search for lower forms. Against 10 measured activation energies of H₂'s reaction with dangling bonds and of the H's loss, with zero-point terms, HSE06 was 0.35 eV off on average (16% of their size). That missed our marks, but beat predicting no change between like cases. The others' mean misses were: HISS 0.36 eV (17%), r²SCAN 0.39 eV (18%). At the Si and Ge of a channel, its barriers counted from H₂ in the gas were on average 0.33 eV too low (21%), and its energies to free an H atom 0.48 eV too high (18%). Some of the measured barriers count from H₂ dissolved in the oxide, which could move that first error by 0.1 eV (6%) either way. Those are all in Si, SiGe, SiC or SiO₂, and no other material's, passivant's or step's energy was checked."}], "members": [{"member": "H that leaves", "note": "The step is Si–H–Si → Si–Si + H on a nearby anion, in a cell of charge +1.", "HSE06": 0.51, "HISS": 0.63, "r²SCAN": 0.63}, {"member": "HCl", "note": "The step is Si–Si + HCl → Si–Cl + H–Si. In HSE06 and r²SCAN an atom over 5 Å away moves by over 0.4 Å between the ends, so the energies may include a change in the stack itself.", "HSE06": -0.99, "HISS": -1.17, "r²SCAN": -1.06, "r²SCAN+rVV10": -1.05, "RPBE": -0.72}, {"member": "HF", "note": "The step is Si–Si + HF → Si–F + H–Si. In HSE06 and r²SCAN an atom over 5 Å away moves by over 0.4 Å between the ends, so the energies may include a change in the stack itself.", "HSE06": -1.29, "HISS": -1.53, "r²SCAN": -1.46, "r²SCAN+rVV10": -1.45, "RPBE": -0.9}, {"member": "H₂", "note": "The step is Si–Si + H₂ → Si–H + H–Si. In HSE06 and r²SCAN an atom over 5 Å away moves by over 0.4 Å between the ends, so the energies may include a change in the stack itself.", "HSE06": -0.29, "HISS": -0.47, "r²SCAN": -0.35, "r²SCAN+rVV10": -0.34, "RPBE": 0.09}, {"member": "H₂O", "note": "The step is Si–Si + H₂O → Si–OH + H–Si. In HSE06 and r²SCAN an atom over 5 Å away moves by over 0.4 Å between the ends, so the energies may include a change in the stack itself. In r²SCAN the program warned that an end may lie above its minimum, which would make the barrier from it too low.", "HSE06": -0.83, "HISS": -1.02, "r²SCAN": -0.96, "r²SCAN+rVV10": -0.96, "RPBE": -0.51}, {"member": "NH₃", "note": "The step is Si–Si + NH₃ → Si–NH₂ + H–Si. In HSE06 and r²SCAN the program warned that an end may lie above its minimum, which would make the barrier from it too low. In HSE06 and r²SCAN an atom over 5 Å away moves by over 0.4 Å between the ends, so the energies may include a change in the stack itself. In HSE06 the path passes a well of at least 0.28 eV, so it is more than one step, and only one of its tops was climbed. In HSE06 the path dips at least 0.28 eV under its start on that side of the top, so the barrier from that dip is higher. In r²SCAN the path dips at least 0.14 eV under its start on that side of the top, so the barrier from that dip is higher.", "HSE06": -0.63, "HISS": -0.83, "r²SCAN": -0.71, "r²SCAN+rVV10": -0.71, "RPBE": -0.27}], "agreement": {"margin": 0.05, "all methods": {"on_each_member's_sign": {"agree": 5, "disagree": 1}, "on_each_pair's_order": {"agree": 15, "disagree": 0}}, "HISS against HSE06": {"on_each_member's_sign": {"agree": 6, "disagree": 0}, "on_each_pair's_order": {"agree": 15, "disagree": 0}, "mean_difference": -0.145, "mean_absolute_difference_as_percent_of_the_mean_size": 24.4, "mean_absolute_difference_in_changes_between_members_as_percent_of_their_mean_size": 16.5}, "r²SCAN against HSE06": {"on_each_member's_sign": {"agree": 6, "disagree": 0}, "on_each_pair's_order": {"agree": 15, "disagree": 0}, "mean_difference": -0.065, "mean_absolute_difference_as_percent_of_the_mean_size": 13.9, "mean_absolute_difference_in_changes_between_members_as_percent_of_their_mean_size": 14.8}, "r²SCAN+rVV10 against HSE06": {"on_each_member's_sign": {"agree": 5, "disagree": 0}, "on_each_pair's_order": {"agree": 10, "disagree": 0}, "mean_difference": -0.096, "mean_absolute_difference_as_percent_of_the_mean_size": 11.9, "mean_absolute_difference_in_changes_between_members_as_percent_of_their_mean_size": 12.3}, "RPBE against HSE06": {"on_each_member's_sign": {"agree": 4, "disagree": 1}, "on_each_pair's_order": {"agree": 10, "disagree": 0}, "mean_difference": 0.344, "mean_absolute_difference_as_percent_of_the_mean_size": 42.7, "mean_absolute_difference_in_changes_between_members_as_percent_of_their_mean_size": 12.7}}}, {"quantity": "the top's height over the separated reactants, with the site neutral, any molecule in the gas and any carrier at the band edge of 4H-SiC, in eV", "methods_and_checks": ["Plane-wave PAW DFT, with waves that fade out about a cutoff of 510 eV and end at 561, the one k-point (¼, ¼, ¼) and 0.01 eV of Gaussian smearing. A learned potential proposed each route, and r²SCAN and HSE06 each relaxed its ends and its elastic band, unless a member's note says otherwise. The other hybrids are single points on HSE06's path, and the other functionals on r²SCAN's. Each member has its own lowest route, so the partner atoms can differ, as well as what the series changes. A route has a start and an end. Each is this route's own local minimum, with the reactants or the products side by side, and their lowest form can lie well under it. A site alone was relaxed once from the clean stack's structure, with no search for lower forms. Against 10 measured activation energies of H₂'s reaction with dangling bonds and of the H's loss, with zero-point terms, HSE06 was 0.35 eV off on average (16% of their size). That missed our marks, but beat predicting no change between like cases. The others' mean misses were: HISS 0.36 eV (17%), r²SCAN 0.39 eV (18%). At the Si and Ge of a channel, its barriers counted from H₂ in the gas were on average 0.33 eV too low (21%), and its energies to free an H atom 0.48 eV too high (18%). Some of the measured barriers count from H₂ dissolved in the oxide, which could move that first error by 0.1 eV (6%) either way. Those are all in Si, SiGe, SiC or SiO₂, and no other material's, passivant's or step's energy was checked."], "members": [{"member": "HCl", "note": "The step is Si–Si + HCl → Si–Cl + H–Si. In HSE06 and r²SCAN an atom over 5 Å away moves by over 0.4 Å between the ends, so the energies may include a change in the stack itself.", "HSE06": 1.27, "HISS": 1.29, "r²SCAN": 0.9, "r²SCAN+rVV10": 0.59, "RPBE": 1.73}, {"member": "HF", "note": "The step is Si–Si + HF → Si–F + H–Si. In HSE06 and r²SCAN an atom over 5 Å away moves by over 0.4 Å between the ends, so the energies may include a change in the stack itself.", "HSE06": 0.99, "HISS": 1.02, "r²SCAN": 0.72, "r²SCAN+rVV10": 0.56, "RPBE": 1.22}, {"member": "H₂", "note": "The step is Si–Si + H₂ → Si–H + H–Si. In HSE06 and r²SCAN an atom over 5 Å away moves by over 0.4 Å between the ends, so the energies may include a change in the stack itself.", "HSE06": 1.97, "HISS": 2.02, "r²SCAN": 1.86, "r²SCAN+rVV10": 1.76, "RPBE": 2.23}, {"member": "H₂O", "note": "The step is Si–Si + H₂O → Si–OH + H–Si. In HSE06 and r²SCAN an atom over 5 Å away moves by over 0.4 Å between the ends, so the energies may include a change in the stack itself. In r²SCAN the program warned that an end may lie above its minimum, which would make the barrier from it too low.", "HSE06": 0.97, "HISS": 0.97, "r²SCAN": 0.76, "r²SCAN+rVV10": 0.53, "RPBE": 1.44}, {"member": "NH₃", "note": "The step is Si–Si + NH₃ → Si–NH₂ + H–Si. In HSE06 and r²SCAN the program warned that an end may lie above its minimum, which would make the barrier from it too low. In HSE06 and r²SCAN an atom over 5 Å away moves by over 0.4 Å between the ends, so the energies may include a change in the stack itself. In HSE06 the path passes a well of at least 0.28 eV, so it is more than one step, and only one of its tops was climbed. In HSE06 the path dips at least 0.28 eV under its start on that side of the top, so the barrier from that dip is higher. In r²SCAN the path dips at least 0.14 eV under its start on that side of the top, so the barrier from that dip is higher.", "HSE06": 0.89, "HISS": 0.86, "r²SCAN": 0.69, "r²SCAN+rVV10": 0.42, "RPBE": 1.44}], "agreement": {"margin": 0.05, "all methods": {"on_each_member's_sign": {"agree": 5, "disagree": 0}, "on_each_pair's_order": {"agree": 6, "disagree": 1, "too_close_to_tell": 3}}, "HISS against HSE06": {"on_each_member's_sign": {"agree": 5, "disagree": 0}, "on_each_pair's_order": {"agree": 9, "disagree": 0, "too_close_to_tell": 1}, "mean_difference": 0.014, "mean_absolute_difference_as_percent_of_the_mean_size": 2.1, "mean_absolute_difference_in_changes_between_members_as_percent_of_their_mean_size": 7.7}, "r²SCAN against HSE06": {"on_each_member's_sign": {"agree": 5, "disagree": 0}, "on_each_pair's_order": {"agree": 8, "disagree": 0, "too_close_to_tell": 2}, "mean_difference": -0.232, "mean_absolute_difference_as_percent_of_the_mean_size": 19.0, "mean_absolute_difference_in_changes_between_members_as_percent_of_their_mean_size": 24.0}, "r²SCAN+rVV10 against HSE06": {"on_each_member's_sign": {"agree": 5, "disagree": 0}, "on_each_pair's_order": {"agree": 8, "disagree": 0, "too_close_to_tell": 2}, "mean_difference": -0.446, "mean_absolute_difference_as_percent_of_the_mean_size": 36.6, "mean_absolute_difference_in_changes_between_members_as_percent_of_their_mean_size": 39.8}, "RPBE against HSE06": {"on_each_member's_sign": {"agree": 5, "disagree": 0}, "on_each_pair's_order": {"agree": 7, "disagree": 1, "too_close_to_tell": 2}, "mean_difference": 0.394, "mean_absolute_difference_as_percent_of_the_mean_size": 32.3, "mean_absolute_difference_in_changes_between_members_as_percent_of_their_mean_size": 34.6}}}]}